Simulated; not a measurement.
{"formula": "TaMnGaC", "space_group": "P6_3mc", "property": "plasma frequency and Fermi velocity", "method": {"name": "r²SCAN", "program": "The DFT code and BoltzTraP2 26.3.1", "known_error": "In our tests on 28 metals, its plasma frequencies missed the measured ones by 13% in the median and were mostly too high, most of all in the magnets Fe and FeSn, at 1.7 and 2.6 times the measured."}, "notes": ["BoltzTraP2 interpolated the bands from 680 irreducible k-points. The sums over the Fermi surface are at 300 K, without spin–orbit coupling. The plasma frequency is Drude's, unscreened. All electrons are taken to have one mean free path λ, which isn't calculated. Correlations that make electrons heavier are left out.", "These are the figures of the magnetic order that is given, and can change much with that order.", "The remaining notes are on the crystal's structure and ground state.", "r²SCAN can give a metal moments that are too large, or that the real one lacks, and can choose the wrong order."], "values": {"plasma_frequency_eV": 2.69, "rms_fermi_velocity_1e5_m_per_s": 4.25, "resistivity_times_mean_free_path_1e-16_ohm_m2": 30.7, "lowest_plasma_frequency_eV": 1.2, "highest_plasma_frequency_eV": 3.18, "resistivity_times_mean_free_path_along_best_axis_1e-16_ohm_m2": 22.2, "resistivity_times_mean_free_path_along_worst_axis_1e-16_ohm_m2": 128}, "structure": {"cell": {"a": 3.093, "c": 12.781}, "sites": [["Ta", "2b", "1/3", "2/3", 0], ["Mn", "2b", "1/3", "2/3", 0.324], ["Ga", "2b", "1/3", "2/3", 0.6703], ["C", "2a", 0, 0, 0.4084]], "relaxed_in": "r²SCAN", "starting_structure": "a calculated one from the Open Quantum Materials Database"}, "ground_state": {"method": "r²SCAN", "program": "dft", "energy_above_hull_meV_per_atom": 141, "magnetic_order": "antiferromagnetic"}, "notes_on_the_results": {"notes": ["The plasma frequency is 3.18 eV in the ab plane and 1.20 along c, with a root mean square of 2.69. On their own k-mesh, these sums have 0.20 states per eV and atom at the Fermi level.", "The resistivity times λ is 22.2 × 10⁻¹⁶ Ω m² in the ab plane and 128 along c, with a harmonic mean of 30.7."]}, "run_times": {"this_property": ["r²SCAN single point with band energies, 5 runs (8 atoms, 1,024 k-points, spin-polarised): from 19 s (bands at 100 k-points) to 44 s (bands at 320 k-points) on 16 vCPUs, summing to 2.3 min.", "BoltzTraP2, band interpolation and Boltzmann transport, 3 runs (8 atoms, 8 bands): from 7 s (266 irreducible k-points) to 12 s (680 irreducible k-points) on 4 vCPUs (Intel Xeon), summing to 29 s.", "Together these used 39 vCPU-minutes."]}}